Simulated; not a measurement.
{"formula": "ZnFe2O4", "space_group": "Fd-3m", "property": "the paramagnet's gap, local moments and mass enhancement, from its d electrons' repulsion", "method": {"name": "DFT+DMFT, starting from the crystal as relaxed in r²SCAN+U (U = 2.5 eV on Fe)", "program": "w2dynamics 1.1.5; Quantum ESPRESSO 7.5; TRIQS 4.0.2", "settings": {"double_counting": "following", "bands": "pbesol", "kelvin": 600, "anion_u": true}, "run_in": "PBEsol+DMFT at 600 K", "by_quantity": ["band gap: PBEsol+DMFT at 600 K, paramagnetic"], "in_general": "Dynamical mean-field theory solves open d shells' density–density repulsion by quantum Monte Carlo, without magnetic order, spin–orbit coupling or correlations between atoms. It starts from DFT, with a fixed U lowering anions' p levels. U is from linear response (±0.5 eV), and J 70% of the atom's. Gaps are mostly within 1 eV of measurement (Fe₂O₃'s is nearly doubled), γ within about threefold. Some Mott insulators stay metallic. This calculation starts from PBEsol's bands. In our tests its gaps on r²SCAN's and PBEsol's bands differed by up to about 0.8 eV, either way. On r²SCAN's its γ was lower in 9 of 10 metals, typically by 15%, and so further below measurement in 8. On r²SCAN's bands over a third of the high-spin oxides of Mn, Fe and Co didn't settle, and so got no values. On PBEsol's, the fluoride MnF₂'s gap is 2 to 4 eV too narrow. Quantum ESPRESSO gives the bands and U. TRIQS gives the orbitals and lattice sums, and w2dynamics the Monte Carlo, which TRIQS repeats. Our own scripts run the loop, fit the self-energy, and derive gaps, masses and γ.", "caveats": ["A broad band may give none, though it holds many states. The gap is found from a self-energy that is continued from imaginary frequencies, so gaps that differ by under about 0.4 eV may differ only by noise.", "Hund's coupling, the double counting and the use of a U on anions were chosen here to suit measured gaps, masses and heat capacities, perhaps including this crystal's."]}, "notes": ["DFT+DMFT of the paramagnet at 600 K, by w2dynamics and TRIQS on Quantum ESPRESSO's PBEsol bands without spin. The p levels are lowered by a fixed U, from linear response in other compounds: 8 eV on O. The d shells have U from linear response and J at 70% of the free atom's: 7.2 and 0.82 eV for Fe."], "values": {"paramagnet's_state_by_DMFT_(insulator_semimetal_bad_metal_damped_metal_or_Fermi_liquid)": "insulator", "paramagnet's_gap_by_DMFT_in_eV": 4.2, "magnetic_ions'_share_of_the_states_at_the_poorer_edge_of_the_gap_by_DMFT_taken_as_0_if_there_is_no_gap_or_a_wide_band_sets_it_in_%": 43, "mass_enhancement_by_DMFT": null, "electronic_heat_capacity_coefficient_γ_by_DMFT_per_formula_unit_in_mJ/(mol_K²)": null, "paramagnet's_largest_lasting_local_moment_along_one_axis_by_DMFT_in_μB": 4.7, "largest_instantaneous_local_moment_along_one_axis_by_DMFT_in_μB": 4.75}, "structure": {"origin_choice": 2, "cell": {"a": 8.449}, "sites": [["Zn", "8a", 0.125, 0.125, 0.125], ["Fe", "16d", 0.5, 0.5, 0.5], ["O", "32e", 0.26, 0.26, 0.26]], "relaxed_in": "r²SCAN+U (U = 2.5 eV on Fe)", "starting_structure": "a measured one from the Crystallography Open Database"}, "notes_on_the_results": {"notes": ["The paramagnet is an insulator, with a gap of 4.2 eV, where the bands have none. In their nearest 0.5 eV, the main bodies of states are 43% Fe d on the filled side and 97% Fe d on the empty one. They begin 0.2 eV further apart than the gap's edges, so the few states that set it may be of another kind.", "Fe's d shell holds 5.26 electrons with its share of the bonds (6.11 in the bands), and that number fluctuates by ±0.48. Electrons in each orbital, lowest level first: t₂g 1.02; t₂g 1.03 × 2; eg 1.09 × 2.", "Fe's moment is 4.75 μB at any instant, as a root mean square along one axis, and 4.73 μB of that lasts rather than being screened. Its d states peak at about −2.4, +2.5 and +3.1 eV from the middle of the gap. Peaks that lie over 1 eV away are rough, and may merge. A broad band may give none, though it holds many states. The gap is found from a self-energy that is continued from imaginary frequencies, so gaps that differ by under about 0.4 eV may differ only by noise."], "on_the_method": {"caveats": ["In their nearest 0.5 eV, the main bodies of states are 43% Fe d on the filled side and 97% Fe d on the empty one. They begin 0.2 eV further apart than the gap's edges, so the few states that set it may be of another kind."]}}, "run_times": {"this_calculation": ["Quantum ESPRESSO, DFPT@PBEsol linear-response Hubbard U with its ground state (14 atoms, 1 perturbed atom, coarse k- and q-meshes): 13 min on 16 vCPUs (AMD EPYC)."]}}